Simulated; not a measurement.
{"formula": "AlN", "space_group": "F-43m", "property": "the optical frequencies, with the atoms that move in each", "method": {"name": "lattice dynamics at Γ, starting from the crystal as relaxed in LDA", "program": "our DFT code", "run_in": "LDA", "as_run": ["Our DFT code calculated the vibrations at Γ by perturbation theory in LDA, for the relaxed crystal."], "in_general": "The harmonic frequencies at the zone centre of the primitive cell are calculated in the ground state's own method and magnetic order, for a metal or an insulator. They leave out the longitudinal shift, anharmonicity and the rest of the zone, so they can't show that a crystal is stable. Against 15 or more crystals' measurements, r²SCAN's and HSE06's highest frequency was typically 2 or 3% off, more if soft. Our DFT code gives the force constants, or VASP the forces on displaced atoms, from which our own scripts take them. The scripts impose the crystal's symmetry and the acoustic sum rule, and find the modes."}, "notes": ["Our DFT code calculated the vibrations at Γ by perturbation theory in LDA, for the relaxed crystal."], "values": {"lowest_optical_vibration_at_Γ_in_cm⁻¹": 664, "highest_vibration_at_Γ_without_the_longitudinal_shift_in_cm⁻¹": 664}, "structure": {"cell": {"a": 4.342}, "sites": [["Al", "4a", 0, 0, 0], ["N", "4c", 0.25, 0.25, 0.25]], "relaxed_in": "LDA", "starting_structure": "a calculated one from the Materials Cloud three-dimensional crystals database, as copied in the data set Massive Atomic Diversity"}, "notes_on_the_results": {"notes": ["Optical vibrations at Γ in cm⁻¹: 664 (×3). Its kinetic energy is 66% N and 34% Al. In a polar crystal these are the transverse frequencies.", "Each element's frequency in cm⁻¹, if one of its atoms moved in every primitive cell, all in step, with the other atoms held, as a root mean square over sites and directions: Al 388 and N 539. That leaves out the forces between an atom and its own copies, the nearest 3.1 Å away, so an atom that moved alone could be far faster. The root mean square of all the frequencies at Γ, with the three acoustic ones as zero, is 470 cm⁻¹."]}, "run_times": {"this_calculation": ["Our DFT code, LDA DFPT Γ-point phonons with their ground state (2 atoms, 432 k-points): 1 s on 4 vCPUs (Intel Xeon)."]}}